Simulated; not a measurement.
{"formula": "Cu2MnSnTe2Se2", "space_group": "C2", "property": "phonon spectrum", "method": {"name": "harmonic phonons by finite displacements in r²SCAN+rVV10", "program": "The DFT code for the forces and phonopy 4.13 for the dynamical matrices, with our own scripts for the force constants, their interpolation and the sums", "known_error": "In our tests of r²SCAN on magnetic insulators, mostly with a U, the highest optical frequency at Γ, without any longitudinal shift, was typically 1% from the measured one and at worst 35% (17 crystals), and the entropy, which lacks the spins' part, up to 22% too low (4). Those tests had phonopy's usual interpolation, and not this one, which hasn't been tested against measurement. It's least sure for the softest sound waves, which it can make too stiff or too soft, and so for the displacements, above all in layers, chains or molecules."}, "notes": ["The force constants are from frozen waves at 6 distinct wavevectors, on a superlattice that is at least 11 Å across.", "The band gap in r²SCAN+rVV10 is too small for Born charges, so the LO–TO splitting is left out near Γ, and the top of each band of modes may be too low. So may the highest frequency, and any gap between the bands may be too wide or not be real.", "The sums over the modes are given whether or not the crystal survives to each temperature, and leave out anharmonicity, thermal expansion and the spins' part.", "An instability between the calculated wavevectors could be missed, as could a weak one to a uniform strain.", "The Debye temperature is that of a Debye spectrum with the same mean frequency, and can lie far from the usual one, which rests on the sound waves.", "Wavevectors q are in the reciprocal axes of the conventional cell.", "The values leave out spin–orbit coupling.", "The remaining notes are on the crystal's structure and ground state.", "r²SCAN+rVV10 can choose the wrong magnetic order, or give one to a crystal that really has none."], "caution": "Some of these results are doubtful; see the notes after them.", "structure": {"cell": {"a": 13.155, "b": 5.941, "c": 5.935, "beta": 116.25}, "sites": [["Cu", "4c", 0.2499, 0, 0.2749], ["Mn", "2a", 0, 0.4722, 0], ["Sn", "2b", 0, 0.0193, 0.5], ["Te", "4c", 0.1394, 0.7454, 0.8947], ["Se", "4c", 0.136, 0.2555, 0.3815]], "relaxed_in": "r²SCAN+rVV10", "starting_structure": "a calculated one from the Open Quantum Materials Database"}, "values": {"has_imaginary_modes": false, "highest_frequency_cm-1": 234, "optical_frequencies_at_gamma_cm-1": [49, 50, 62, 73, 73, 75, 139, 141, 150, 150, 155, 156, 166, 180, 187, 190, 193, 199, 202, 212, 228], "frequencies_at_zone_boundary_cm-1": {"q = (1/2, 1/2, 1/2)": [36, 39, 41, 42, 43, 52, 65, 73, 115, 120, 128, 139, 157, 163, 165, 169, 186, 187, 188, 191, 200, 201, 214, 229], "q = (1, 0, 0)": [38, 38, 48, 51, 51, 57, 59, 61, 95, 98, 149, 155, 155, 159, 163, 166, 182, 182, 190, 195, 199, 204, 212, 234], "q = (1, 0, 1/2)": [39, 49, 54, 57, 58, 61, 73, 75, 92, 111, 132, 139, 147, 155, 168, 170, 185, 187, 188, 195, 204, 204, 218, 226], "q = (1/2, 1/2, 0)": [40, 49, 54, 56, 59, 62, 72, 77, 95, 110, 129, 137, 149, 154, 166, 174, 185, 187, 189, 192, 204, 208, 215, 226], "q = (0, 0, 1/2)": [42, 47, 54, 59, 59, 61, 72, 75, 101, 107, 127, 134, 148, 157, 169, 170, 182, 188, 190, 195, 204, 206, 215, 226]}, "dispersion_cm-1": {"(ζ, 0, 0)": {"ζ = 0": [0, 0, 0, 49, 50, 62, 73, 73, 75, 139, 141, 150, 150, 155, 156, 166, 180, 187, 190, 193, 199, 202, 212, 228], "ζ = 1/4*": [14, 14, 26, 49, 50, 60, 71, 71, 73, 136, 144, 150, 151, 153, 159, 166, 180, 187, 190, 193, 199, 202, 213, 228], "ζ = 1/2*": [26, 26, 49, 50, 51, 56, 65, 68, 69, 128, 148, 150, 153, 155, 162, 165, 181, 185, 191, 193, 199, 203, 213, 230], "ζ = 3/4*": [34, 35, 49, 51, 52, 59, 61, 63, 77, 114, 149, 154, 154, 158, 164, 165, 181, 183, 191, 194, 199, 204, 212, 233], "ζ = 1": [38, 38, 48, 51, 51, 57, 59, 61, 95, 98, 149, 155, 155, 159, 163, 166, 182, 182, 190, 195, 199, 204, 212, 234]}, "(0, ζ, 0)": {"ζ = 0": [0, 0, 0, 49, 50, 62, 73, 73, 75, 139, 141, 150, 150, 155, 156, 166, 180, 187, 190, 193, 199, 202, 212, 228], "ζ = 1/4*": [27, 31, 47, 53, 58, 60, 65, 72, 80, 133, 134, 142, 149, 155, 163, 169, 182, 185, 192, 193, 201, 205, 212, 227], "ζ = 1/2*": [44, 47, 49, 52, 64, 66, 69, 76, 93, 115, 122, 143, 145, 154, 167, 173, 185, 187, 191, 192, 201, 212, 212, 226], "ζ = 3/4*": [42, 49, 50, 51, 56, 59, 65, 66, 99, 104, 133, 150, 150, 156, 165, 172, 185, 185, 189, 193, 200, 209, 213, 230], "ζ = 1": [38, 38, 48, 51, 51, 57, 59, 61, 95, 98, 149, 155, 155, 159, 163, 166, 182, 182, 190, 195, 199, 204, 212, 234]}, "(0, 0, ζ)": {"ζ = 0": [0, 0, 0, 49, 50, 62, 73, 73, 75, 139, 141, 150, 150, 155, 156, 166, 180, 187, 190, 193, 199, 202, 212, 228], "ζ = 1/8*": [14, 17, 29, 51, 53, 60, 69, 72, 77, 138, 139, 143, 153, 156, 159, 167, 180, 187, 190, 194, 199, 203, 212, 227], "ζ = 1/4*": [27, 33, 50, 55, 59, 61, 66, 70, 78, 133, 134, 137, 150, 158, 163, 169, 182, 188, 190, 194, 200, 205, 213, 227], "ζ = 3/8*": [37, 45, 53, 55, 62, 64, 68, 77, 84, 121, 129, 135, 149, 157, 167, 170, 182, 188, 190, 194, 202, 206, 214, 226], "ζ = 1/2": [42, 47, 54, 59, 59, 61, 72, 75, 101, 107, 127, 134, 148, 157, 169, 170, 182, 188, 190, 195, 204, 206, 215, 226]}}, "density_of_states": {"bin_width_cm-1": 20, "percent_of_modes": [0, 4, 18, 12, 2, 3, 9, 9, 10, 17, 12, 4]}, "mean_frequency_cm-1": 132, "mean_frequency_by_element_cm-1": {"Cu": 121, "Mn": 157, "Sn": 131, "Te": 113, "Se": 149}, "debye_temperature_of_the_mean_frequency_K": 253, "widest_gap_cm-1": 8, "branch_groups": [{"branches": 23, "range_cm-1": [0, 218], "kinetic_energy_percent": {"Cu": 26, "Te": 26, "Se": 24, "Sn": 13, "Mn": 11}}, {"branches": 1, "range_cm-1": [226, 234], "kinetic_energy_percent": {"Mn": 54, "Se": 40}}], "zero_point_energy_meV_per_atom": 24.5, "vibrational_free_energy_meV_per_atom": {"50 K": 23, "100 K": 17, "200 K": -8, "298 K": -45, "600 K": -202, "1000 K": -469}, "vibrational_entropy_J_per_K_mol_atoms": {"50 K": 6.8, "100 K": 16.8, "200 K": 31.2, "298 K": 40.6, "600 K": 57.7, "1000 K": 70.3}, "isochoric_heat_capacity_J_per_K_mol_atoms": {"50 K": 10.3, "100 K": 18.2, "200 K": 22.8, "298 K": 24.0, "600 K": 24.7, "1000 K": 24.9}, "isochoric_specific_heat_at_298_K_J_per_g_K": 0.268, "mean_on_site_force_constant_N_per_m": {"Cu": 65, "Mn": 93, "Sn": 153, "Te": 120, "Se": 122}, "rms_displacement_along_one_axis_at_298_K_Å": {"Cu": 0.141, "Mn": 0.126, "Sn": 0.11, "Te": 0.113, "Se": 0.114}, "rms_displacement_along_one_axis_at_0_K_Å": {"Cu": 0.054, "Mn": 0.052, "Sn": 0.04, "Te": 0.041, "Se": 0.045}, "rms_displacement_by_axis_at_298_K_Å": {"Cu": {"a": 0.144, "b": 0.139, "c": 0.138}, "Mn": {"a": 0.129, "b": 0.126, "c": 0.126}, "Sn": {"a": 0.107, "b": 0.112, "c": 0.112}, "Te": {"a": 0.114, "b": 0.114, "c": 0.115}, "Se": {"a": 0.111, "b": 0.115, "c": 0.115}}}, "ground_state": {"method": "r²SCAN+rVV10", "program": "dft", "energy_above_hull_meV_per_atom": 54, "magnetic_order": "antiferromagnetic"}, "notes_on_the_results": {"notes": ["For the interpolation, each force constant is shared among its pair's periodic images, with weights that fall as the seventh power of their distance, and the shares are then adjusted to meet Born and Huang's conditions of rotational invariance and zero stress. That leaves the modes at the superlattice's own wavevectors as they were calculated.", "With so small a gap the electrons are smeared by 0.15 eV, as a metal's are, which can put some of them across it.", "The zone's boundary is listed only where a wave doubles the cell. The softest mode there has 36% of its kinetic energy on Te, 35% on Cu and 20% on Se. Cu moves furthest.", "The forces are those of its calculated antiferromagnetic order at 0 K.", "The dispersion's lines are in the reciprocal axes of the conventional cell, and run from Γ up to the wave that doubles the primitive cell. A point with * is interpolated, which is least sure for the lowest branches, and can make a real mode imaginary, or an imaginary one real. Without the LO–TO splitting, its longitudinal modes may be too low at ζ = 0, and any interpolated point is less sure.", "The remaining notes are on the crystal's structure and ground state.", "The ground state's band edges weren't searched for again with spin–orbit coupling, so its gap with that may be too wide.", "Calculated moments can open a gap as narrow as this crystal's in one that is really a metal, as r²SCAN's do in TaSe₂, though a real gap may also be wider."]}, "run_times": {"this_property": ["r²SCAN+rVV10 single point, 114 runs (spin-polarised): from 86 s (16 atoms, 240 k-points) to 8.5 min (32 atoms, 120 k-points) on 16 vCPUs, summing to 7.5 h.", "phonopy, phonon spectrum and thermal properties from given force constants (8 atoms): 2 s on 4 vCPUs (Intel Xeon).", "phonopy, phonon spectrum and thermal properties from given force constants (8 atoms): 2 s on 1 vCPU (Intel Xeon).", "phonopy, phonon density of states from given force constants (8 atoms): 1 s on 1 vCPU (Intel Xeon).", "phonopy, phonon dispersion from given force constants (8 atoms): 1 s on 1 vCPU (Intel Xeon).", "Together these used 120 vCPU-hours."]}}